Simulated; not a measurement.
{"formula": "NiPd3Au4", "space_group": "I4/mmm", "property": "relaxed structure and formation energy", "method": {"name": "r²SCAN", "program": "our DFT code", "known_error": "On magnetic metals in our tests, it missed measured formation enthalpies by 0.08 eV per atom and volumes by 2% on average. Its competing phases and elements may have used any of our builds. Put on one zero, their energies agreed within 0.13 meV per atom in nine of ten, but about one magnetic run in fifty ended in another state."}, "notes": ["A learned potential took the relaxation's first steps, and DFT finished it. No distortion of lower symmetry was looked for, except any that an order of spins or orbitals brings, so the crystal may be unstable against one.", "The values with spin–orbit coupling rest on a further run, with no atom moved and the spins started along c. All the others leave it out. In our tests on six compounds, our DFT code and VASP differed by 0.01 eV per atom on average in the coupling's effect on the formation energy.", "The hull is built from a list of measured and predicted phases of these elements, in the same method. Most of those were relaxed by a learned potential and then loosely by DFT, which in a few left the potential's cell as it was.", "In our tests the cohesive energies of 22 transition metals missed by 0.4 eV per atom on average, and a compound carries its elements' errors in proportion.", "The states at the Fermi level are averaged over about 0.1 eV.", "A label such as Pd1 counts that element's sites, in the structure's order.", "The formation energy is relative to ferromagnetic fcc Ni, fcc Pd (ferromagnetic in r²SCAN, unlike the real metal; the moments lower that metal by about 10 meV per Pd atom) and fcc Au.", "Our list of phases has no other structure of this formula, so none was compared.", "r²SCAN can give a metal moments that are too large, or that the real one lacks, and can choose the wrong order."], "caution": "Some of these results are doubtful; see the notes after them.", "values": {"formation_energy_eV_per_atom": -0.039, "energy_above_hull_meV_per_atom": 56, "cohesive_energy_eV_per_atom": 3.87, "band_gap_eV": 0.0, "states_at_fermi_level_per_eV_per_atom": 0.56, "unenhanced_sommerfeld_coefficient_mJ_per_K2_per_mol_of_atoms": 1.33, "density_g_per_cm3": 15.35, "volume_Å3_per_atom": 15.76, "magnetic_order": "antiferromagnetic", "kind_of_order_is_decided_in_this_method": false, "net_moment_μB_per_formula_unit": 0.0, "formation_energy_with_spin_orbit_eV_per_atom": -0.052, "band_gap_with_spin_orbit_eV": 0.0, "states_at_fermi_level_with_spin_orbit_per_eV_per_atom": 0.58, "dimensions_of_bonding": 3, "is_polar": false, "nearest_neighbours_Å": {"Ni–Au": 2.77, "Pd–Au": 2.77}, "neighbours": {"Ni": "8 Au at 2.77 Å and 4 Pd at 2.84 Å [cuboctahedron]", "Pd1": "8 Au at 2.77 Å and 4 Ni at 2.84 Å [cuboctahedron]", "Pd2": "8 Au (4 at 2.83 and 4 at 2.84 Å) and 4 Pd at 2.84 Å [cuboctahedron]", "Au": "2 Ni at 2.77 Å, 6 Pd (2 at 2.77, 2 at 2.83 and 2 at 2.84 Å) and 4 Au at 2.84 Å [cuboctahedron]"}, "lowest_mixture_of_other_formulas": [{"formula": "Pd4Au7", "space_group": "P-1", "share_of_atoms": 0.458, "formation_energy_eV_per_atom": -0.107, "structure_is_by_analogy": true}, {"formula": "PdAu", "space_group": "I4_1/amd", "share_of_atoms": 0.417, "formation_energy_eV_per_atom": -0.111, "structure_is_from": "our own calculations"}, {"formula": "Ni", "share_of_atoms": 0.125}], "energy_above_that_mixture_meV_per_atom": 56}, "structure": {"cell": {"a": 4.013, "c": 15.659}, "sites": [["Ni", "2a", 0, 0, 0], ["Pd", "2b", 0, 0, 0.5], ["Pd", "4e", 0, 0, 0.2505], ["Au", "8g", 0, 0.5, 0.122]], "relaxed_in": "r²SCAN", "before_relaxation": {"source": "a calculated one from the Alexandria database", "space_group": "I4/mmm", "cell": {"a": 4.054, "c": 15.824}, "sites": [["Ni", "2a", 0, 0, 0], ["Pd", "2b", 0, 0, 0.5], ["Pd", "4e", 0, 0, 0.2501], ["Au", "8g", 0, 0.5, 0.1217]]}}, "notes_on_the_results": {"notes": ["The magnetic order is undecided, since the lowest states are too close to rank with confidence."]}, "run_times": {"relaxation_and_ground_state": ["The learned potential PET-OMat, first guess at the structure, which DFT may not use (8 atoms): 8 s on 4 vCPUs (AMD EPYC).", "Our DFT code, r²SCAN single point, 5 runs (8 atoms, spin-polarised): from 18 s (64 k-points) to 86 s (800 k-points) on 4 vCPUs (Intel Xeon), summing to 4.9 min.", "Our DFT code, r²SCAN single point (16 atoms, 196 k-points, spin-polarised, light settings): 26 s on 16 vCPUs (AMD EPYC).", "Our DFT code, r²SCAN relaxation (8 atoms, 400 k-points, spin-polarised, 6 steps): 87 s on 16 vCPUs (AMD EPYC).", "Our DFT code, r²SCAN single point (8 atoms, 400 k-points, light settings): 8 s on 4 vCPUs (Intel Xeon).", "Our DFT code, r²SCAN single point, 5 runs (16 atoms, spin-polarised): from 18 s (200 k-points, light settings) to 64 s (405 k-points) on 16 vCPUs (AMD EPYC), summing to 3.5 min.", "Our DFT code, r²SCAN relaxation, 4 runs (16 atoms, spin-polarised): from 37 s (160 k-points, 4 steps) to 2.0 min (405 k-points, 5 steps) on 16 vCPUs (AMD EPYC), summing to 5.1 min.", "Our DFT code, r²SCAN single point with band energies (16 atoms, 405 k-points, bands at 239 k-points, spin-polarised): 1.9 min on 16 vCPUs (AMD EPYC).", "Our DFT code, r²SCAN single point with density of states (16 atoms, 80 k-points, 640-point k-mesh for the density of states, spin-polarised): 39 s on 16 vCPUs (AMD EPYC).", "Our DFT code, r²SCAN+SOC single point with density of states (16 atoms, 80 k-points, 640-point k-mesh for the density of states): 2.5 min on 16 vCPUs (AMD EPYC).", "Together these used 4.5 vCPU-hours."]}}